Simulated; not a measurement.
{"formula": "YUSe4", "space_group": "C2/m", "property": "magnetic ground state among collinear orders", "method": {"name": "r²SCAN+rVV10", "program": "dft", "known_error": "On compounds of Ce, Yb and the actinides in our tests, it told rightly whether a magnet has a net moment or is an antiferromagnet in 29 of 41, and gave moments to 30 of 43 that have no magnetic order. Its competing phases and elements may have used any of our builds. Put on one zero, their energies agreed within 0.13 meV per atom in nine of ten, but about one magnetic run in fifty ended in another state."}, "notes": ["The moments are spins alone, and a site's is that within a sphere whose radius is about 0.4 of its atom's shortest bond.", "A label such as Se2 counts that element's sites, in the structure's order.", "The values with spin–orbit coupling rest on a further run, with no atom moved and the spins started along c. All the others leave it out. A small change in an actinide's spin doesn't show that the coupling matters little.", "A partly filled 5f shell has several states in r²SCAN, and a calculation can end in one that is up to 0.1 eV per atom above the lowest, with another gap and another ranking of the magnetic orders.", "The moments on uranium are the spins alone, without the orbital moment, which opposes the spin and is usually as large or larger. The real moments on uranium, and their order, may be quite different, or they may vanish.", "r²SCAN puts the filled 5f levels of uranium too high and the empty ones too low, so the real gap may be much wider than r²SCAN's."], "caution": "Some of these results are doubtful; see the notes after them.", "values": {"magnetic_order": "antiferromagnetic", "kind_of_order_is_decided_in_this_method": true, "net_moment_μB_per_formula_unit": 0.0, "site_moments_μB": {"U": [1.36, -1.36], "Se2": [0.06, -0.06]}, "with_spin_orbit": {"sizes_of_spin_moments_μB": {"U": 1.22}}, "without_it_on_the_same_k_points": {"sizes_of_spin_moments_μB": {"U": 1.36}}, "list_of_orders": [{"order": "the ground state's order (spins opposed in all of the U–U pairs at 4.15 Å, half at 6.58 Å and none at 7.05 Å)", "energy_meV_per_magnetic_atom": -12.3}, {"order": "spins opposed in all of the U–U pairs at 4.15 Å, half at 6.58 Å and all at 7.05 Å", "energy_meV_per_magnetic_atom": -7.8}, {"order": "spins opposed in none of the U–U pairs at 4.15 Å, none at 6.58 Å and all at 7.05 Å", "energy_meV_per_magnetic_atom": -3.5}, {"order": "spins opposed in none of the U–U pairs at 4.15 Å, all at 6.58 Å and all at 7.05 Å", "energy_meV_per_magnetic_atom": -2.7}, {"order": "parallel spins", "energy_meV_per_magnetic_atom": 0}]}, "structure": {"cell": {"a": 12.502, "b": 4.151, "c": 7.048, "beta": 101.18}, "sites": [["Y", "2a", 0, 0, 0], ["U", "2d", 0, 0.5, 0.5], ["Se", "4i", 0.1227, 0, 0.388], ["Se", "4i", 0.3772, 0, 0.1369]], "relaxed_in": "r²SCAN+rVV10", "starting_structure": "a calculated one from the Alexandria database"}, "ground_state": {"method": "r²SCAN+rVV10", "program": "dft", "energy_above_hull_meV_per_atom": 61}, "notes_on_the_results": {"notes": ["By their coarse meshes of k-points, the list's energies can be several meV off.", "Spins are opposed in all of the U–U pairs at 4.15 Å. The spins form alternating (110) layers, 3.9 Å apart.", "This is the lowest state found from 11 collinear starts. The list's distances and energies, per U, are from rougher runs with fewer k-points, on the structure relaxed from parallel spins. With the two compared states relaxed and with the full k-points, this state lies 12.3 meV per U below parallel spins. The list leaves out further states, from −1.3 up."]}}